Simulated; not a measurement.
{"title": "Dissociative adsorption, on bare Ru(0001): GeH₄ dissociates at its bond to H", "sort": "dissociative adsorption", "process": "Steps of this sort occur in chemical vapour and atomic layer deposition. These molecules and this surface are one of many combinations that were calculated for comparison, and need not be a working process.", "equation": "GeH₄ → GeH₃* + H*", "notation": "A star marks what is bound to the surface.", "surface": "bare Ru(0001)", "molecules": ["GeH₄, germane"], "series": [{"series": "on several surfaces: GeH₄ dissociates at its bond to H", "what_changes": "the surface", "here": "bare Ru(0001)"}, {"series": "on bare Ru(0001): MH₄ dissociates at its bond to H", "what_changes": "the central atom M", "here": "Ge"}], "method": {"slab": "The slab was cut from the bulk crystal, with 4 atomic layers. The lowest 2 are held at the bulk's places. The cell has r²SCAN+rVV10's own lattice constants. For this record DFT relaxed all but the 32 held atoms of the slab's 64 (Ru₆₄), in a periodic cell of 10.79 by 10.79 Å at 120° (1.01 nm²) that is 25 Å high.", "dft": "Plane-wave PAW DFT in our DFT code, with a cutoff of 510 eV (around which the plane waves fade out), a 3×3 mesh of k-points shifted from Γ by 0.5 and 0.5 of a step, Gaussian smearing of 0.2 eV and a dipole correction. Each gas is one molecule in a box, at the same cutoff. Structures were converged on r²SCAN+rVV10's own forces, to 0.03 eV/Å unless a doubt says otherwise, by our optimiser, in which a learned potential only chooses the next point. Each energy is then a single point with a search for lower electronic states, magnetic ones included. The values in rev-vdW-DF2 and RPBE are such single points on r²SCAN+rVV10's structures, and not those methods' own minima or saddles. RPBE has no dispersion term, so can put a state that dispersion binds, as it does a large adsorbed molecule, far too high.", "search": "Paths were searched with the potential PET-MAD (PET-MAD-S 1.6, learned from r²SCAN without spin), with D3(BJ) added. From 8 choices of reacting atoms it relaxed 160 poses with the bonds half made, tried to climb from 17 of them to saddles, and drove the bonds from 20 other starts, and found 20 paths, repeats included. The choices were of these sorts: over one Ru atom; with the molecule's Ge brought to a Ru atom bonded to nine Ru, and its H to a Ru atom bonded to nine Ru; with only the ligand brought to a Ru atom bonded to nine Ru. A second learned potential made 75 further searches for saddles and relaxed 200 poses of the adsorbed gas. One of the lowest paths was then tried in DFT. A lower path, or another reaction altogether, may exist. Any barrier between the gas and the path's start wasn't searched for in DFT.", "zero_point_terms": "They are harmonic, from the vibrations of 6 atoms at and around the reacting bonds, with all the others held. Each is for r²SCAN+rVV10's own states, and needn't suit a method whose value is between others."}, "known_errors": ["This sort of step missed our check against measurements. Against 10 barriers from the gas to the dissociation of H₂, CH₄ and NH₃ on elemental metals, derived from experiments, r²SCAN+rVV10 was off by 0.34 eV on average (55% of their mean size), and too low in 9. Of 24 differences over 0.3 eV between those cases, r²SCAN+rVV10 had the right sign in 24, and was off by 0.26 eV (35%) on average. Most of the references are for a rigid face, where ours relaxes. That of H₂ on Ru is on the way in from the gas, where ours is a later saddle. No precursor was checked.", "In 97 random steps of this kind, searched with one potential, a second search with twice the tries found a path more than 0.1 eV lower, or one with no barrier, in 16, where barriers averaged 0.9 eV. Three slower ones hadn't ended, and neither search can find a mechanism that wasn't among its routes.", "On our structures, mostly of non-metals, VASP's single points repeated 133 of r²SCAN+rVV10's barriers to 0.008 eV on average (1% of their mean size), and 159 reaction energies to 0.012 eV (1%). A finer k-mesh moved such values by under 0.01 eV on average (under 1%), and by 0.17 eV at most.", "Energies are electronic ones, extrapolated to no smearing, with no zero-point, thermal or entropy terms and no spin–orbit coupling. They hold for this slab and coverage, and the slab's size wasn't varied for this case."], "doubts": ["Some of these results are doubtful; see the notes after them."], "reacting_bonds": {"site_and_mechanism": "with only the ligand brought to a Ru atom bonded to nine Ru", "bonds_to_break": ["Ge65–H66"], "pairs_that_the_search_drew_together": ["H66–Ru55"]}, "outcome": "No barrier was found along this path. DFT followed it downhill to the reacted state. It starts 0.16 eV below the reactants apart, with the gas's nearest atom 3.3 Å from one of the surface's.", "values": [{"quantity": "barrier from the path's start to its end", "definition": "No saddle was found, in r²SCAN+rVV10. The other methods didn't test that.", "eV": {"r²SCAN+rVV10": 0.0}}, {"quantity": "reaction energy, with further reactions", "definition": "The energy of the path's end less that of the reactants apart. It's negative where the step releases energy. The product is the minimum in which this path ends, and may not be the lowest. It isn't that of the equation as written, since other bonds have changed too (in the path's end, Ru50–Ge65, Ru50–H67, Ru53–H69, Ru54–Ge65, Ru54–H69, Ru55–Ge65, Ru58–H69, Ru61–H67 and 1 more formed, and Ge65–H67 and Ge65–H69 parted).", "eV": {"r²SCAN+rVV10": -4.09, "rev-vdW-DF2": -3.7, "RPBE": -2.79}, "agreement": "The slab's 2 methods with dispersion agree on the sign, and span 0.39 eV, or 10% of r²SCAN+rVV10's value. RPBE, without dispersion, has the same sign as r²SCAN+rVV10.", "zero_point_term_to_add_eV": {"r²SCAN+rVV10": -0.09}}], "states": {"about": "All of these are r²SCAN+rVV10's, unless a key names another method. An atom's number is its place in the cell, and a bonded neighbour is any atom within about 1.3 times the sum of the covalent radii, which at a saddle can be a mere contact. Energies count from the surface before the step, with any arriving gas far away. Stiff vibrations are the harmonic ones above 1300 cm⁻¹, of the atoms around the reacting bonds alone. Where a molecule has no bound empty level, its LUMO is a state of its box. A d band's centre is taken from 10 eV below the Fermi level to 5 eV above. The dipole is the whole cell's, and is positive where its positive end is on top.", "in_order": [{"state": "the surface before the step", "is": "a minimum", "bonded_neighbours_Å": {"Ru55": "9 Ru at 2.57 to 2.70"}, "bader_charges_e": {"Ru55": -0.06}, "work_function_eV": 5.15, "d_band_centres_from_the_fermi_level_eV": {"Ru55": -1.65}, "dipole_e_Å": 0.02}, {"state": "the arriving gas", "is": "a molecule of GeH₄", "lengths_Å": {"Ge65–H66": 1.52}, "stiff_vibrations_per_cm": [2165, 2174, 2175, 2175], "bonded_neighbours_Å": {"Ge65": "H67 1.52, H69 1.52, H68 1.52, H66 1.52", "H66": "Ge65 1.52"}, "bader_charges_e": {"Ge65": 1.32, "H66": -0.33}, "homo_lumo_gap_eV": {"r²SCAN+rVV10": 8.5}}, {"state": "the path's start", "is": "no minimum, but the point from which DFT's free relaxation began, as the potential's search placed it", "energy_eV": -0.16, "lengths_Å": {"Ge65–H66": 1.53, "H66–Ru55": 3.32}}, {"state": "the path's end", "is": "a minimum", "energy_eV": -4.09, "lengths_Å": {"Ge65–H66": 3.17, "H66–Ru55": 1.8}, "stiff_vibrations_per_cm": [2058], "bonded_neighbours_Å": {"Ru55": "H66 1.80, Ge65 2.43, 9 Ru at 2.62 to 2.79", "Ge65": "H68 1.53, Ru54 2.43, Ru55 2.43, Ru50 2.43", "H66": "Ru55 1.80, Ru60 1.94, Ru56 1.95"}, "bader_charges_e": {"Ru55": -0.04, "Ge65": 0.48, "H66": -0.27, "sum over the atoms from the gas": -0.59}, "work_function_eV": 4.91, "dipole_e_Å": 0.14, "other_bonds_since_the_reactants": "Ru50–Ge65, Ru50–H67, Ru53–H69, Ru54–Ge65, Ru54–H69, Ru55–Ge65, Ru56–H66, Ru58–H69 and 3 more formed, and Ge65–H67 and Ge65–H69 parted"}]}, "structures": {"about": "Positions in Å of the reacting groups and the atoms that hold them, with the vacuum along +z. The slab is periodic in its plane, so two bonded atoms may be printed a cell apart. The minima and saddles are r²SCAN+rVV10's.", "the path's start": "Ru50 -0.01 3.12 12.30; Ru53 4.04 0.78 12.30; Ru54 2.69 3.12 12.31; Ru55 1.34 5.45 12.31; Ru56 0.00 7.79 12.30; Ru58 5.39 3.12 12.30; Ru60 2.69 7.79 12.30; Ru61 -1.35 0.78 12.30; Ru62 -2.70 3.12 12.30; Ge65 1.84 4.53 17.02; H66 1.89 4.79 15.51; H67 0.83 3.43 17.31; H68 1.43 5.80 17.74; H69 3.22 4.10 17.50", "the path's end": "Ru50 -0.05 3.09 12.37; Ru53 4.05 0.76 12.31; Ru54 2.74 3.09 12.37; Ru55 1.35 5.51 12.37; Ru56 -0.02 7.81 12.31; Ru58 5.41 3.12 12.31; Ru60 2.71 7.81 12.31; Ru61 -1.36 0.76 12.31; Ru62 -2.72 3.12 12.31; Ge65 1.35 3.89 14.19; H66 1.35 6.97 13.42; H67 -1.32 2.35 13.42; H68 1.35 3.89 15.72; H69 4.01 2.35 13.42"}, "notes_on_the_results": {"doubts": ["By the path's end, Ru50–Ge65, Ru50–H67, Ru53–H69, Ru54–Ge65, Ru54–H69, Ru55–Ge65, Ru58–H69, Ru61–H67 and 1 more formed, and Ge65–H67 and Ge65–H69 parted too. The equation doesn't show that, and the energies include it."]}, "run_times": ["search for the step's paths with the learned potential PET-MAD and D3(BJ) (69 atoms): 672 s on 16 vCPUs (AMD EPYC).", "first guesses at the step's saddles with the learned potential PET-MAD and D3(BJ) (69 atoms): 216 s on 16 vCPUs (AMD EPYC).", "searches for saddles and their ends with a learned potential, and not DFT, 2 runs (69 atoms): 12 to 37 s each on one shared H100.", "relaxations with a learned potential, and not DFT, 2 runs (69 atoms): 39 to 40 s each on one shared H100.", "checks of the proposed structures with the learned potential PET-MAD and D3(BJ), 2 runs (69 atoms): 20 to 39 s each on 8 vCPUs (AMD EPYC).", "r²SCAN+rVV10 relaxation in our DFT code, with the learned potential PET-MAD choosing the steps, 2 runs (64 to 69 atoms): 105 to 397 s each on 16 vCPUs (AMD EPYC).", "r²SCAN+rVV10 single point in our DFT code, with a search for lower electronic states, 4 runs (64 to 69 atoms): 568 to 1,212 s each on 16 vCPUs (AMD EPYC, Intel Xeon).", "r²SCAN+rVV10 relaxation of a molecule in our DFT code, with the learned potential PET-MAD choosing the steps (5 atoms): 17 s on 8 vCPUs (AMD EPYC).", "r²SCAN+rVV10 single point of a molecule in our DFT code, with a search for lower electronic states (5 atoms): 27 s on 8 vCPUs (AMD EPYC).", "r²SCAN+rVV10 search for saddles and their ends in our DFT code, with the learned potential PET-MAD choosing the steps (69 atoms): 1,053 s on 16 vCPUs (AMD EPYC).", "search for the lowest product with the learned potential PET-MAD and D3(BJ) (69 atoms): 211 s on 16 vCPUs (AMD EPYC).", "rev-vdW-DF2 single point of a molecule in our DFT code, with a search for lower electronic states (5 atoms): 29 s on 8 vCPUs (AMD EPYC 9755).", "RPBE single point of a molecule in our DFT code, with a search for lower electronic states (5 atoms): 15 s on 8 vCPUs (AMD EPYC 9755).", "rev-vdW-DF2 single point in our DFT code, with a search for lower electronic states, 2 runs (64 to 69 atoms): 307 to 333 s each on 16 vCPUs (AMD EPYC).", "RPBE single point in our DFT code, with a search for lower electronic states, 2 runs (64 to 69 atoms): 264 to 797 s each on 16 vCPUs (AMD EPYC, Intel Xeon).", "r²SCAN+rVV10 force constants by finite differences in our DFT code, 2 runs (64 to 69 atoms): 195 to 903 s each on 16 vCPUs (AMD EPYC).", "r²SCAN+rVV10 force constants by finite differences in our DFT code (5 atoms): 134 s on 8 vCPUs (AMD EPYC 9755)."]}